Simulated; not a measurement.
{"film": "amorphous InGaZnO₄", "defect": "one added H", "series": "Added H atoms in amorphous InGaZnO₄, from site to site", "method": "Plane-wave PAW DFT in our DFT code, at the one k-point (¼, ¼, ¼) and at the film's own fixed lattice. r²SCAN found the structures, with the middle of a smooth cutoff at 330 eV in the searches and then at 540 eV. HSE06, DD-PBE0 and HISS are single points at those structures, at 510 eV. DD-PBE0 has 1/ε∞ = 0.276 of exact exchange, by the film's calculated ε∞, and HISS is a double range-separated hybrid. An even number of electrons was relaxed without spin, and then tested for a lower magnetic state in r²SCAN, but in the hybrids only at saddles with a narrow gap. \"HSE06, relaxed\" is no single point, but has each structure converged again in HSE06. At each charge DFT relaxed starting structures about the site, and for a full shell that stayed there a learned potential proposed more. The lowest form at the site was taken, which needn't be the lowest in the cell. Where hops were searched, it then settled, step by step, into any lower minimum that it reaches with its electrons kept, either over less than 0.2 eV or, if that minimum is no hop away, by a way no higher than its lowest hop. Values are for the settled form unless they say otherwise. H was searched throughout one sphere, of radius 3.5 Å about an O, so its forms lie at different places. At +1 it's a hydroxyl. At −1 it was searched as H⁻ on metal, and separately as a hydroxyl beside two electrons that metals trap within 4.2 Å of the H, and a level takes the lower of those in each method unless it says otherwise. That second search mostly began by drawing two metals together as the O between them made way. It had no learned potential, hops or settling, so how fast its form arises is unknown, and charge 0 wasn't started from it. A formation energy has the Fermi level at the conduction edge, counts O from ½O₂ and H from ½H₂ at rest, and has Kumagai and Oba's correction for a charge's images. A level (q/q′) is the Fermi level at which those charges tie. Levels are counted from the same method's conduction edge in the perfect cell, with its atoms at rest, so a negative one is in the gap and a positive one in the band. That edge is at Γ, from a 2×2×2 mesh. Electrons that spread over more than a quarter of the atoms are the band's, and give no value. Atoms' shares and charges, lengths and harmonic wavenumbers are r²SCAN's. A free energy adds the ideal gas and three modes for each atom that comes or goes, and no other change in the film's vibrations or edges. To see whether the glass itself had relaxed, each full shell's form was undone, with any missing O put back in the best of up to 25 holes. A form one hop away wasn't, and may include such a gain. It's the end of one of the lowest few hops, and others may end lower. In, Ga and Zn count as bonded to O within 2.65, 2.35 and 2.5 Å, and to H within 2.45, 2.2 and 2.25. A bond to O is broken or made if it passes that by 0.15 Å on both sides. Coordinates are in Å from the O, the vacant site, the H or the middle of two H.", "film's_making": "The film is modelled by 8 cubic, periodic and stoichiometric cells of 168 atoms, with no surface and no hydrogen of their own. A learned potential cooled each from a melt, at 10 K/ps from 1,900 to 700 K, at no pressure. r²SCAN relaxed the cells to zero pressure, though a cube keeps a shear stress of about 1 GPa, and aged them: it put a vacancy (neutral, and +2) or a proton at each O, or a hydride beside each metal atom, relaxed, undid that and relaxed again, and kept any form that was over 0.04 eV lower with no O–O or metal–metal bond. A wider search can still find lower ones. A sputtered or ALD film isn't made so, and its structure may differ.", "known_errors": "At 34 sites r²SCAN's search was repeated with twice the effort and another seed. Of their 60 forms, 49 kept their energy within 0.05 eV. Seven came out lower, by up to 0.4 eV (about 30% of r²SCAN's gap), and four higher, by up to 0.75. Forms in five compositions were relaxed again in cells eight times as large, in r²SCAN at the lower cutoff and with no new search. Some bare vacancies then gave their electrons to the band, and fell by 0.4 to 1.5 eV (30% of r²SCAN's gap or more), so the small cell can hold forms that a film wouldn't. They were all three neutral ones whose filled level lay within 0.3 eV of the conduction edge, three of 13 from there to 0.7, and seven of nine at +1 within 0.6, but none of 13 deeper forms. With electrons kept at the defect, 39 levels moved by 0.05 eV (root mean square; 4% of that gap), and 81 formation energies by 0.06, but 20 others, in which more than five atoms move over 0.5 Å, by 0.18 (15%). At the same structures, 16 r²SCAN levels differed in VASP by 0.04 eV, and 40 formation energies by 0.07 (root mean squares; 3 and 5% of the gap). From each method's conduction edge, 29 levels lay on average 0.57 eV higher in r²SCAN than in the RPA with G₀W₀'s edge, and 0.40 higher in HSE06 (19 and 14% of G₀W₀'s gap). DD-PBE0's and HISS's differed from the RPA's by 2 and 5% of it (root mean squares), though their gaps are 17% wider. Those tests were made before the hydroxyl was searched at −1. With about twice the starts its energy stayed within 0.05 eV at 17 of 24 sites, fell at six, by up to 0.3 eV (about 25% of r²SCAN's gap), and rose at one, by 0.4. A site then also starts from the whole cell's other minima, which lowered about one in eight, by a median of 0.3 eV and up to 1.2. Others may be missed by as much. In cells eight times as large, 20 forms with two electrons trapped beside one H were relaxed again too. Five of the nine whose filled level lay over r²SCAN's conduction edge or within 0.3 eV of it gave them to the band, but none of 11 deeper ones. With their electrons kept, their levels moved by 0.05 eV (root mean square; 3% of r²SCAN's gap). With the hydroxyl, 13 r²SCAN levels differed in VASP by 0.02 eV (2% of the gap), and 11 lay on average 0.57 eV over the RPA's, HSE06's 0.36 over, DD-PBE0's 0.04 under and HISS's 0.06 over (19, 12, 1 and 2% of G₀W₀'s gap). The correction for images puts its whole charge at the H, which by a model of two point charges lowers its level by about 0.02 eV.", "lab_check": "We found no measured thermodynamic level or formation energy of this defect in an amorphous film, so those and their trends with composition are unchecked. r²SCAN and HSE06 make H a shallow donor in crystalline ZnO, In₂O₃ and β-Ga₂O₃, as H or muonium is observed to be, while DD-PBE0 and HISS put its (+1/−1) level 0.3 eV under β-Ga₂O₃'s conduction edge. In dense amorphous InGaZnO₄ each method makes the lowest H⁺ stabler than the lowest H⁻ up to the conduction edge, in all eight cells, and in HSE06 no neutral atom was stable at any of 58 sites, as measured carriers and muons imply. A hydroxyl beside two trapped electrons, which was searched after that check, is stabler than the cell's lowest H⁺ at the edge in one of them in DD-PBE0 and HISS, and in none in r²SCAN or HSE06. With no bar set, H⁻'s filled level there (at the 50 or so sites where it stood out from the valence band) was on average 27% shallower in HSE06 than a measured state that grows with H but may be OH's, and 3 to 6% deeper in HISS and DD-PBE0. Five of hydrogen's harmonic wavenumbers in crystalline ZnO and In₂O₃ were 5.3% from measured ones in r²SCAN (root mean square, with the stretches' anharmonicity taken out), which just misses our bar of 5%. HSE06's gap of amorphous InGaZnO₄ is 21% under measured ones, and DD-PBE0's and HISS's are 8 to 9% over.", "cell": {"atoms": "In24 Ga24 Zn24 O96", "side_Å": 12.92, "film's_density_g/cm³": 5.84}, "site": "cell 8, site 126, an O that was chosen at random, apart from its cell's others", "cell's_gap_eV": {"r²SCAN": 1.45, "HSE06": 2.57, "DD-PBE0": 3.51, "HISS": 3.45, "HSE06, relaxed": 2.63}, "calculated_static_permittivity_in_the_correction": 13.1, "charges": [{"charge": "+1", "starting_structures": "55, of which 14 went to another place or bonding", "hydrogen_is": "a hydroxyl", "hydrogen": [{"nearest_O_Å": 0.972, "next_O_Å": 2.1, "between_those_O_Å": 2.76, "nearest_O's_metals": "Ga at 1.96 Å (4 O), In at 2.25 Å (6 O), In at 2.54 Å (6 O)", "Bader_charge_e": 0.6}], "from_the_chosen_site_Å": 2.32, "film's_change": {"furthest_move": "Zn by 2.08 Å", "move_over_0.5_Å": "1 Zn and 2 O", "bonds_broken": "2 Zn–O", "bonds_made": "2 Zn–O"}, "H's_wavenumbers_cm⁻¹": [3640, 954, 740], "of_which_the_images'_correction_in_r²SCAN_eV": 0.1}, {"charge": "0", "searched_without": "any start from the hydroxyl beside trapped electrons, which with one electron may be a form too, and the lowest", "starting_structures": "2, of which 1 gave electrons to the conduction band", "hydrogen_is": "H on metal", "hydrogen": [{"nearest_O_Å": 1.962, "its_metals": "Zn at 1.66 Å (4 O)", "Bader_charge_e": -0.13}], "from_the_chosen_site_Å": 3.68, "film's_change": {"furthest_move": "Ga by 0.48 Å", "bonds_made": "2 Ga–O"}}, {"charge": "−1", "starting_structures": "45, of which 11 went to another place or bonding and 13 gave electrons to the conduction band", "hydrogen_is": "H on metal", "hydrogen": [{"nearest_O_Å": 2.375, "its_metals": "Zn at 1.64 Å (3 O), Ga at 1.68 Å (4 O)", "Bader_charge_e": -0.45}], "from_the_chosen_site_Å": 3.04, "film's_change": {"furthest_move": "O by 0.83 Å", "move_over_0.5_Å": "2 O and 1 Ga", "bonds_broken": "1 Ga–O and 1 Zn–O", "bonds_made": "1 Ga–O"}, "H's_wavenumbers_cm⁻¹": [1794, 1055, 567], "highest_filled_Kohn–Sham_level_with_over_8%_on_H,_where_near_or_over_the_valence_edge_eV": {"r²SCAN": -1.19, "HSE06": -2.17, "DD-PBE0": -3.11, "HISS": -3.02, "HSE06, relaxed": -2.2}, "of_which_the_images'_correction_in_r²SCAN_eV": 0.11, "to_add_for_a_free_energy_eV": {"for its H, against 0.05 bar of H₂": {"100 °C": 0.33}}}, {"charge": "−1", "starting_structures": "99, of which 46 gave electrons to the conduction band, 30 went to another place or bonding and 3 trapped their charge elsewhere in the film", "hydrogen_is": "a hydroxyl", "hydrogen": [{"nearest_O_Å": 1.021, "next_O_Å": 1.58, "between_those_O_Å": 2.55, "nearest_O's_metals": "Ga at 1.88 Å (4 O), Zn at 2.28 Å (5 O), In at 2.31 Å (3 O)", "Bader_charge_e": 0.64}], "trapped_electrons": {"of_the_highest_filled_level": "In with 3 O has 29% (and gains 0.88 e), Zn with 4 O has 9% (and gains 0.15 e)", "closest_of_those_metals": "In–Zn at 2.64 Å, against 4.28 in the perfect film"}, "from_the_chosen_site_Å": 3.17, "film's_change": {"furthest_move": "In by 2.48 Å", "move_over_0.5_Å": "1 In and 1 O", "bonds_broken": "3 In–O, 1 Ga–O and 1 Zn–O", "bonds_made": "1 In–O and 1 Zn–O"}, "H's_wavenumbers_cm⁻¹": [2643, 1164, 1119], "trapped_electrons'_Kohn–Sham_level_eV": {"r²SCAN": -0.13, "HSE06": -0.7, "HISS": -1.14, "HSE06, relaxed": -0.82}, "of_which_the_images'_correction_in_r²SCAN_eV": 0.1, "to_add_for_a_free_energy_eV": {"for its H, against 0.05 bar of H₂": {"100 °C": 0.42}}, "relaxed_at_+1,_in_r²SCAN_at_the_lower_cutoff": {"over_the_form_given_at_+1_eV": 1.63, "film's_furthest_atom_from_its_first_place_Å": 2.48}}], "that_level_with_each_form_at_−1_eV": {"searched as H⁻ on metal": {"HSE06": 1.03, "DD-PBE0": 0.63}}, "stable_charge_at_the_conduction_edge,_before_any_hop": {"r²SCAN": "+1", "HSE06": "+1", "DD-PBE0": "+1", "HISS": "+1", "HSE06, relaxed": "+1"}, "those_methods_agree_on_it": true, "notes": ["At charge +1, the film doesn't go back once the defect is undone, but in r²SCAN stays 0.07 eV over where it began.", "At charge 0, in relaxed HSE06, the electrons lie in the conduction band, so there is no value.", "At charge 0, the program warns of gap_may_close in relaxed HSE06.", "At charge 0, relaxing in HSE06 led to another structure, with a move of 0.9 Å, so that has no value.", "In the first form at −1, the film doesn't go back once the defect is undone, but in r²SCAN stays 0.06 eV over where it began.", "In the second form at −1, in r²SCAN, the highest filled level lies over the conduction edge or within 0.3 eV of it, so in a larger cell the band may take its electrons.", "In the second form at −1, a start whose charge was trapped further off, and so doesn't count as this defect's, lay 1.3 eV lower in the search.", "In the second form at −1, the film doesn't go back once the defect is undone, but in r²SCAN stays 0.14 eV over where it began.", "The second search at −1 passed over 1 of its lowest minima, as undoing such a one left the glass itself lower."], "note_on_the_runs": "A run of rough relaxations has up to four, with the time of all and the steps of the longest.", "run_times": ["rough r²SCAN relaxations of a search, in our DFT code, 31 runs (168 to 169 atoms): 45 to 599 s each on 8 vCPUs (AMD EPYC).", "relaxations with a learned potential, and not DFT, 2 runs (169 atoms): 4 s each on one shared H100.", "rough r²SCAN relaxations of a search, in our DFT code, 31 runs (168 to 169 atoms): 131 to 2,537 s each on 4 vCPUs (AMD EPYC, AMD EPYC 9755, Intel Xeon).", "r²SCAN relaxation and single point, in our DFT code, 7 runs (168 to 169 atoms): 197 to 692 s each on 8 vCPUs (AMD EPYC, AMD EPYC 9755, Intel Xeon).", "single points in HSE06, DD-PBE0, HISS, with the search for lower states, in our DFT code, 2 runs (169 atoms): 40 to 42 s each on one H100.", "HSE06 relaxation and single point, in our DFT code, 2 runs (169 atoms): 23 to 28 s each on one H100.", "r²SCAN force constants by finite differences, in our DFT code, 3 runs (169 atoms): 274 to 1,275 s each on 8 vCPUs (AMD EPYC, AMD EPYC 9755, Intel Xeon).", "single points in HSE06, DD-PBE0, HISS, with the search for lower states, in our DFT code, 3 runs (168 to 169 atoms): 43 to 166 s each on one H200.", "HSE06 relaxation and single point, in our DFT code, 3 runs (168 to 169 atoms): 22 to 61 s each on one H200.", "the molecule H₂ in each method, in our DFT code (2 atoms): 114 s on 8 vCPUs (AMD EPYC).", "r²SCAN relaxation and single point, in our DFT code (168 atoms): 18 s on one H100.", "single points in r²SCAN, HSE06, DD-PBE0, HISS, with the search for lower states, in our DFT code (168 atoms): 133 s on one H100.", "single points in HSE06, with the search for lower states, in our DFT code (168 atoms): 36 s on one H200."]}